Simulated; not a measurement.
{"formula": "LiGdAuIn", "space_group": "F-43m", "property": "relaxed structure and formation energy", "method": {"name": "r²SCAN", "program": "our DFT code", "known_error": "On alloys and other crystals with few anions or none in our tests, it missed measured formation enthalpies by 0.05 eV per atom and volumes by 1.5% on average. Its competing phases and elements may have used any of our builds. Put on one zero, their energies agreed within 0.13 meV per atom in nine of ten, but about one magnetic run in fifty ended in another state."}, "notes": ["A learned potential took the relaxation's first steps, and DFT finished it. No distortion of lower symmetry was looked for, except any that an order of spins or orbitals brings, so the crystal may be unstable against one.", "The values with spin–orbit coupling rest on a further run, with no atom moved and the spins started along c. All the others leave it out. In our tests on six compounds, our DFT code and VASP differed by 0.01 eV per atom on average in the coupling's effect on the formation energy.", "The hull is built from a list of measured and predicted phases of these elements, in the same method. Most of those were relaxed by a learned potential and then loosely by DFT, which in a few left the potential's cell as it was.", "In our tests the cohesive energies of 22 transition metals missed by 0.4 eV per atom on average, and a compound carries its elements' errors in proportion.", "Our list of phases has no other structure of this formula, so none was compared.", "Its gap is called direct or indirect in the zone of the magnetic cell, which is 4 times as large as the crystal's primitive cell and folds its bands.", "In an intermetallic compound, boride, carbide or silicide of a transition metal, the gap in r²SCAN can be too wide as well as too narrow.", "r²SCAN can choose the wrong magnetic order, or give one to a crystal that really has none."], "values": {"formation_energy_eV_per_atom": -0.685, "energy_above_hull_meV_per_atom": 0, "cohesive_energy_eV_per_atom": 3.54, "band_gap_eV": 0.16, "gap_is_direct": false, "least_direct_gap_eV": 0.36, "density_g_per_cm3": 9.74, "volume_Å3_per_atom": 20.29, "magnetic_order": "antiferromagnetic", "kind_of_order_is_decided_in_this_method": true, "net_moment_μB_per_formula_unit": 0.0, "formation_energy_with_spin_orbit_eV_per_atom": -0.706, "band_gap_with_spin_orbit_eV": 0.19, "dimensions_of_bonding": 3, "is_polar": false, "nearest_neighbours_Å": {"Gd–Au": 2.98, "Li–Gd": 2.98, "Li–In": 2.98}, "neighbours": {"Li": "4 Gd at 2.98 Å, 4 In at 2.98 Å and 6 Au at 3.44 Å", "Gd": "4 Li at 2.98 Å, 4 Au at 2.98 Å and 6 In at 3.44 Å", "Au": "4 Gd at 2.98 Å, 4 In at 2.98 Å and 6 Li at 3.44 Å", "In": "4 Li at 2.98 Å, 4 Au at 2.98 Å and 6 Gd at 3.44 Å"}, "lowest_mixture_of_other_formulas": [{"formula": "Gd2Au2In", "space_group": "P4/mbm", "share_of_atoms": 0.625, "formation_energy_eV_per_atom": -0.857, "structure_is_by_analogy": true}, {"formula": "Li2In", "space_group": "Cmcm", "share_of_atoms": 0.375, "formation_energy_eV_per_atom": -0.356, "structure_is_from": "the Materials Project"}], "energy_above_that_mixture_meV_per_atom": -16}, "structure": {"cell": {"a": 6.872}, "sites": [["Li", "4a", 0, 0, 0], ["Gd", "4c", 0.25, 0.25, 0.25], ["Au", "4b", 0.5, 0.5, 0.5], ["In", "4d", 0.75, 0.75, 0.75]], "relaxed_in": "r²SCAN", "before_relaxation": {"source": "a calculated one from the Open Quantum Materials Database", "space_group": "F-43m", "cell": {"a": 6.893}, "sites": [["Li", "4a", 0, 0, 0], ["Gd", "4c", 0.25, 0.25, 0.25], ["Au", "4b", 0.5, 0.5, 0.5], ["In", "4d", 0.75, 0.75, 0.75]]}}, "notes_on_the_results": {"notes": ["The formation energy is relative to bcc Li, ferromagnetic hcp Gd, fcc Au and tetragonal In.", "The relaxed crystal is itself among the listed phases, one from OQMD.", "Spin–orbit coupling changes the gap by at most a third, and on average narrows the direct gaps by under a third of the least one, so the bands are taken not to be inverted by it."]}, "run_times": {"relaxation_and_ground_state": ["The learned potential PET-OMat, first guess at the structure, which DFT may not use (4 atoms): 11 s on 4 vCPUs (Intel Xeon).", "Our DFT code, r²SCAN single point, 9 runs (spin-polarised): from 8 s (4 atoms, 432 k-points, light settings) to 85 s (16 atoms, 128 k-points) on 4 vCPUs (Intel Xeon), summing to 3.8 min.", "Our DFT code, r²SCAN relaxation (4 atoms, 8×8×8 k-mesh, spin-polarised, 4 steps): 19 s on 4 vCPUs (Intel Xeon).", "Our DFT code, r²SCAN relaxation (4 atoms, 14×14×14 k-mesh, spin-polarised, 4 steps): 6 s on 16 vCPUs (AMD EPYC).", "Our DFT code, r²SCAN single point with band energies, 3 runs (16 atoms, 128 k-points, spin-polarised): from 38 s (bands at 18 k-points) to 52 s (bands at 38 k-points) on 16 vCPUs (Intel Xeon), summing to 2.4 min.", "Our DFT code, r²SCAN single point with band energies (16 atoms, 36 k-points, bands at 10 k-points, spin-polarised): 67 s on 4 vCPUs (Intel Xeon).", "Our DFT code, r²SCAN+SOC single point with band energies, 2 runs (16 atoms, 36 k-points): 16 s (bands at 10 k-points) and 69 s (with a search for the band edges over many further k-points) on 16 vCPUs.", "Together these used 84 vCPU-minutes."]}}